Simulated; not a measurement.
{"formula": "Zr6CP2", "space_group": "C2/m", "property": "relaxed structure and formation energy", "method": {"name": "r²SCAN", "program": "dft", "known_error": "On compounds other than oxides and halides in our tests, it missed measured formation enthalpies by 0.06 eV per atom and volumes by 1.6% on average. Its competing phases and elements may have used any of our builds. Put on one zero, their energies agreed within 0.13 meV per atom in nine of ten, but about one magnetic run in fifty ended in another state."}, "notes": ["A learned potential took the relaxation's first steps, and DFT finished it. No distortion of lower symmetry was looked for, except any that an order of spins or orbitals brings, so the crystal may be unstable against one.", "The hull is built from a list of measured and predicted phases of these elements, in the same method. Most of those were relaxed by a learned potential and then loosely by DFT, which in a few left the potential's cell as it was.", "In our tests the cohesive energies of 22 transition metals missed by 0.4 eV per atom on average, and a compound carries its elements' errors in proportion.", "The states at the Fermi level are averaged over about 0.1 eV.", "A label such as Zr1 counts that element's sites, in the structure's order.", "The formation energy is relative to ω-Zr (lower in r²SCAN than its usual form), graphite and black P (measured enthalpies usually start from red P or else from white P, which lies higher).", "Our list of phases has no other structure of this formula, so none was compared."], "values": {"formation_energy_eV_per_atom": -1.043, "energy_above_hull_meV_per_atom": 30, "cohesive_energy_eV_per_atom": 6.43, "band_gap_eV": 0.0, "states_at_fermi_level_per_eV_per_atom": 0.65, "unenhanced_sommerfeld_coefficient_mJ_per_K2_per_mol_of_atoms": 1.52, "density_g_per_cm3": 6.3, "volume_Å3_per_atom": 18.2, "magnetic_order": "none", "dimensions_of_bonding": 3, "is_polar": false, "nearest_neighbours_Å": {"Zr–C": 2.25, "Zr–P": 2.7}, "neighbours": {"Zr1": "1 C at 2.25 Å, 3 P (2 at 2.72 and 1 at 3.37 Å) and 12 Zr at 3.20 to 3.71 Å", "Zr2": "3 P (2 at 2.70 and 1 at 2.85 Å) and 11 Zr at 3.09 to 3.61 Å", "Zr3": "2 C at 2.34 Å (98° apart), 3 P (2 at 2.74 and 1 at 2.88 Å) and 11 Zr at 3.07 to 3.71 Å", "C": "6 Zr (2 at 2.25 and 4 at 2.34 Å) [CZr₆ octahedron, angles 82 to 98°]", "P": "9 Zr (8 at 2.70 to 2.88 and 1 at 3.37 Å)"}, "lowest_mixture_of_other_formulas": [{"formula": "Zr3CP", "space_group": "Cmcm", "share_of_atoms": 0.556, "formation_energy_eV_per_atom": -1.175, "structure_is_from": "Alexandria"}, {"formula": "Zr3P", "space_group": "P4_2/n", "share_of_atoms": 0.444, "formation_energy_eV_per_atom": -0.944, "structure_is_from": "the Materials Project"}], "energy_above_that_mixture_meV_per_atom": 30}, "structure": {"cell": {"a": 10.864, "b": 3.532, "c": 8.535, "beta": 90.64}, "sites": [["Zr", "4i", 0.0643, 0, 0.2517], ["Zr", "4i", 0.3597, 0, 0.4502], ["Zr", "4i", 0.365, 0, 0.0513], ["C", "2a", 0, 0, 0], ["P", "4i", 0.2456, 0, 0.749]], "relaxed_in": "r²SCAN", "before_relaxation": {"source": "a calculated one from the Alexandria database", "space_group": "C2/m", "cell": {"a": 10.874, "b": 3.542, "c": 8.555, "beta": 90.52}, "sites": [["Zr", "4i", 0.0639, 0, 0.2524], ["Zr", "4i", 0.36, 0, 0.4494], ["Zr", "4i", 0.365, 0, 0.0522], ["C", "2a", 0, 0, 0], ["P", "4i", 0.2461, 0, 0.7483]]}}, "notes_on_the_results": {"notes": ["Through its 1 C and 3 P, Zr1 shares edges with 6 Zr, and corners with 17 Zr (Zr–P/C–Zr 65 to 180°). Through its 3 P, Zr2 shares edges with 4 Zr, and corners with 16 Zr (Zr–P–Zr 65 to 139°). Through its 2 C and 3 P, Zr3 shares edges with 11 Zr, and corners with 12 Zr (Zr–C/P–Zr 116 to 180°).", "No lower state came from starting with parallel or opposed spins."]}, "run_times": {"relaxation_and_ground_state": ["The learned potential PET-MAD, first guess at the structure, which DFT may not use (9 atoms): 11 s on 4 vCPUs (Intel Xeon).", "r²SCAN single point, 6 runs (9 atoms): from 8 s (192 k-points, light settings) to 31 s (192 k-points, spin-polarised, light settings) on 4 vCPUs (AMD EPYC), summing to 1.8 min.", "r²SCAN single point, 5 runs: from 9 s (9 atoms, 576 k-points) to 18 s (18 atoms, 96 k-points, spin-polarised, light settings) on 16 vCPUs (AMD EPYC), summing to 72 s.", "r²SCAN relaxation (9 atoms, 288 k-points, 6 steps): 12 s on 16 vCPUs (AMD EPYC).", "r²SCAN single point with band energies (9 atoms, 288 k-points, bands at 348 k-points): 12 s on 16 vCPUs (AMD EPYC).", "Together these used 34 vCPU-minutes."]}}